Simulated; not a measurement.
{"formula": "Mg8PtGe2", "space_group": "C2/m", "property": "relaxed structure and formation energy", "method": {"name": "r²SCAN", "program": "dft", "known_error": "On alloys and other crystals with few anions or none in our tests, it missed measured formation enthalpies by 0.05 eV per atom and volumes by 1.5% on average. Its competing phases and elements may have used any of our builds. Put on one zero, their energies agreed within 0.13 meV per atom in nine of ten, but about one magnetic run in fifty ended in another state."}, "notes": ["A learned potential took the relaxation's first steps, and DFT finished it. No distortion of lower symmetry was looked for, except any that an order of spins or orbitals brings, so the crystal may be unstable against one.", "The values with spin–orbit coupling rest on a further run, with no atom moved. All the others leave it out.", "The hull is built from a list of measured and predicted phases of these elements, in the same method. Most of those were relaxed by a learned potential and then loosely by DFT, which in a few left the potential's cell as it was.", "In our tests the cohesive energies of 22 transition metals missed by 0.4 eV per atom on average, and a compound carries its elements' errors in proportion.", "The states at the Fermi level are averaged over about 0.1 eV.", "A label such as Mg1 counts that element's sites, in the structure's order.", "The formation energy is relative to hcp Mg, fcc Pt and diamond Ge.", "Our list of phases has no other structure of this formula, so none was compared."], "values": {"formation_energy_eV_per_atom": -0.321, "energy_above_hull_meV_per_atom": 96, "cohesive_energy_eV_per_atom": 2.79, "band_gap_eV": 0.0, "states_at_fermi_level_per_eV_per_atom": 0.2, "unenhanced_sommerfeld_coefficient_mJ_per_K2_per_mol_of_atoms": 0.48, "density_g_per_cm3": 4.12, "volume_Å3_per_atom": 19.61, "magnetic_order": "none", "formation_energy_with_spin_orbit_eV_per_atom": -0.316, "band_gap_with_spin_orbit_eV": 0.0, "states_at_fermi_level_with_spin_orbit_per_eV_per_atom": 0.21, "dimensions_of_bonding": 3, "is_polar": false, "nearest_neighbours_Å": {"Mg–Pt": 2.68, "Mg–Ge": 2.73}, "neighbours": {"Mg1": "1 Pt at 2.68 Å, 2 Ge at 2.79 Å and 7 Mg at 2.95 to 3.32 Å", "Mg2": "1 Pt at 2.73 Å, 3 Ge (1 at 2.76 and 2 at 2.90 Å) and 6 Mg at 2.97 to 3.26 Å", "Mg3": "3 Ge (1 at 2.73 and 2 at 3.01 Å) and 8 Mg at 3.07 to 3.26 Å", "Mg4": "2 Pt at 2.70 Å, 1 Ge at 2.82 Å and 7 Mg at 2.95 to 3.24 Å", "Pt": "8 Mg (2 at 2.68, 4 at 2.70 and 2 at 2.73 Å) [distorted cube]", "Ge": "9 Mg at 2.73 to 3.01 Å [1 more Mg at 3.58 Å]"}, "lowest_mixture_of_other_formulas": [{"formula": "Mg2Ge", "space_group": "Fm-3m", "share_of_atoms": 0.545, "formation_energy_eV_per_atom": -0.351, "structure_is_from": "the Materials Project"}, {"formula": "Mg3Pt", "space_group": "P6_3cm", "share_of_atoms": 0.364, "formation_energy_eV_per_atom": -0.62, "structure_is_from": "the Materials Project"}, {"formula": "Mg", "share_of_atoms": 0.091}], "energy_above_that_mixture_meV_per_atom": 96}, "structure": {"cell": {"a": 15.855, "b": 4.461, "c": 6.631, "beta": 113.12}, "sites": [["Mg", "4i", 0.0915, 0, 0.4369], ["Mg", "4i", 0.1614, 0, 0.9432], ["Mg", "4i", 0.3114, 0, 0.719], ["Mg", "4i", 0.4728, 0, 0.1959], ["Pt", "2a", 0, 0, 0], ["Ge", "4i", 0.3208, 0, 0.3165]], "relaxed_in": "r²SCAN", "before_relaxation": {"source": "a calculated one from the Alexandria database", "space_group": "C2/m", "cell": {"a": 15.738, "b": 4.577, "c": 6.641, "beta": 112.91}, "sites": [["Mg", "4i", 0.0932, 0, 0.4349], ["Mg", "4i", 0.1616, 0, 0.9415], ["Mg", "4i", 0.3116, 0, 0.7242], ["Mg", "4i", 0.4748, 0, 0.1981], ["Pt", "2a", 0, 0, 0], ["Ge", "4i", 0.3219, 0, 0.3181]]}}, "notes_on_the_results": {"notes": ["No moments survive from a start with parallel spins."]}, "run_times": {"relaxation_and_ground_state": ["The learned potential PET-MAD, first guess at the structure, which DFT may not use (11 atoms): 16 s on 4 vCPUs (AMD EPYC).", "r²SCAN single point, 2 runs (11 atoms): 12 s (160 k-points, light settings) and 21 s (48 k-points, spin-polarised) on 4 vCPUs (AMD EPYC).", "r²SCAN single point, 2 runs (11 atoms): 10 s (160 k-points, spin-polarised, light settings) and 11 s (432 k-points) on 16 vCPUs (AMD EPYC).", "r²SCAN relaxation, 2 runs (11 atoms): 13 s (200 k-points, 6 steps) and 14 s (432 k-points, 3 steps) on 16 vCPUs (AMD EPYC).", "r²SCAN single point with band energies (11 atoms, 243 k-points, bands at 296 k-points): 12 s on 16 vCPUs (AMD EPYC).", "r²SCAN single point with density of states (11 atoms, 135 k-points, 1,080-point k-mesh for the density of states): 10 s on 16 vCPUs (AMD EPYC).", "r²SCAN+SOC single point with density of states (11 atoms, 135 k-points, 1,080-point k-mesh for the density of states): 41 s on 16 vCPUs (AMD EPYC).", "Together these used 33 vCPU-minutes."]}}